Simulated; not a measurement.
{"formula": "BaSm2Se4", "space_group": "Pnma", "property": "large polarons", "method": {"name": "r²SCAN+rVV10, by Fröhlich's model and Feynman's solution of it, from the band masses, the Born charges and the vibrations at Γ, with the response to a field in r²SCAN", "program": "our DFT code", "known_error": "In our tests on six simple semiconductors and halides, the electrons' coupling lay within 20% of the value that follows from measurements in five (listed by Devreese, arXiv:cond-mat/0004497) and was half of it in CuCl (whose measured phonon we took from memory), and holes, edges of d or f bands and compounds of Pb, Bi or Po weren't tested; none of those tests used our PAW files with 4f in the core."}, "notes": ["Spin–orbit coupling is left out. Where an edge is made of the levels of Se, other than s levels, it can change that carrier's mass severalfold, and the other values change with the mass.", "With 4f held in the core, the band edges are those of the other electrons, and the real crystal may have a 4f level between them.", "Masses are in electron masses, at the polar phonons' energy from each band edge, and α is the Fröhlich coupling. The model leaves out short-range forces, which can trap a carrier whatever its α.", "The remaining notes are on the crystal's structure and ground state.", "Sm is calculated as trivalent, with its 4f electrons held in the core, so their moment and levels are left out. Its PAW file is pslibrary's, regenerated with an added f projector that was set by agreement with VASP.", "Sm's empty 4f level may really lie below the conduction band, and narrow the gap.", "The gap in r²SCAN+rVV10 is typically 20 to 30% too narrow, by our tests."], "caution": "The crystal's structure or ground state is in some doubt; see the notes after the results.", "values": {"electron_frohlich_coupling": 1.63, "electron_polaron_binding_meV": 40, "electron_polaron_mass_m_e": 0.69, "hole_frohlich_coupling": 2.16, "hole_polaron_binding_meV": 54, "hole_polaron_mass_m_e": 1.3, "mean_longitudinal_polar_phonon_meV": 24}, "structure": {"cell": {"a": 12.771, "b": 4.26, "c": 15.315}, "sites": [["Ba", "4c", 0.2438, 0.25, 0.1624], ["Sm", "4c", 0.0722, 0.25, 0.3927], ["Sm", "4c", 0.0772, 0.25, 0.8984], ["Se", "4c", 0.0823, 0.25, 0.5801], ["Se", "4c", 0.2905, 0.25, 0.8292], ["Se", "4c", 0.3687, 0.25, 0.5237], ["Se", "4c", 0.4804, 0.25, 0.2826]], "relaxed_in": "r²SCAN+rVV10", "starting_structure": "a calculated one from the Materials Project"}, "ground_state": {"method": "r²SCAN+rVV10", "program": "our DFT code", "energy_above_hull_meV_per_atom": 0, "magnetic_order_without_4f_moments": "none"}, "notes_on_the_results": {"notes": ["ε∞ is 6.37 and ε₀ is 15.6, and 1/ε∞ − 1/ε₀, as a mean over directions, is 0.0929. The longitudinal polar modes that screen most lie between 19 and 27 meV.", "Electrons, at Γ: the conductivity mass is 0.50, and α uses ⟨√m⟩² = 0.53. Summed over the polar modes, α is 1.63, and with a mean phonon of 24 meV the length √(ħ/2mω) is 17.4 Å. The polaron is bound by 39.7 meV, and its mass is 0.69. By direction and band, the masses run from about 0.30 to 0.99 or more, so one mass stands for them only roughly.", "Holes, at Γ: the conductivity mass is 0.71, and α uses ⟨√m⟩² = 0.96. Summed over the polar modes, α is 2.16, and with a mean phonon of 24 meV the length √(ħ/2mω) is 12.7 Å. The polaron is bound by 54.2 meV, and its mass is 1.3. With the band's anisotropy, the coupling adds to the polaron's mass, to first order, as α = 3.02 would in a round band. By direction and band, the masses run from about 0.28 to 3.2 or more, so one mass stands for them only roughly.", "Each band within 0.12 eV of an edge is calculated out to 0.4 Å⁻¹ from it, and interpolated smoothly between the calculated directions. The conductivity mass is from the carriers' mean squared speed in those bands, by Boltzmann's weights. Their kT is set to two fifths of the phonons' energy, so that a parabolic band's current would be carried at that energy.", "For the coupling and the range of masses, a band is taken as a parabola in each direction, which understates α and the polaron's mass where it flattens further out. Where it doesn't reach the phonons' energy, the parabola is fitted where it comes nearest to that, and is rough. In the coupling, a split-off band counts by its Boltzmann factor at 300 K, or is left out if it's over 0.04 eV away and flat in some direction. A polaron's mass is the conductivity mass times the factor that Feynman's whole solution gives for the ellipsoid that best fits its band.", "The remaining notes are on the crystal's structure and ground state.", "Learned potentials relaxed some other structures of this formula and put them higher, and DFT didn't calculate them, so one may still be lower."]}, "run_times": {"this_property": ["Our DFT code, r²SCAN+rVV10 finite-difference Γ-point phonons with their ground state (28 atoms, 20 k-points): 11 min on 16 vCPUs (AMD EPYC).", "Our DFT code, r²SCAN DFPT permittivity and Born charges with their ground state (28 atoms, 20 k-points, 192-point k-mesh for the field's response in a reduced basis): 24 min on 16 vCPUs (Intel Xeon).", "Our DFT code, r²SCAN+rVV10 single point with band energies (28 atoms, 12 k-points, bands at 56 k-points): 36 s on 16 vCPUs (Intel Xeon).", "Together these used 9.4 vCPU-hours."]}}